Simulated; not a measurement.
{"fragment": "Ti(CH3NCH2)", "formula": "TiC2H5N", "face": "Ti₅Si₃(0001)", "about": "Part of a network of reactions for the thermal atomic layer deposition of Ti5Si3 on itself. The slab was cut from the crystal at rev-vdW-DF2's lattice (a = 7.444, c = 5.105 Å), and is 7.7 Å thick, with its lowest 53% of atoms held and Si and Ti outermost. In rev-vdW-DF2 it had the lowest surface energy of 13 endings of 3 low-index faces that aren't polar, each in its smallest cell, at chemical potentials midway between those of the film's equilibria with its two neighbouring solids. It's a magnet in rev-vdW-DF2, with up to 0.3 μB on an atom, and the learned potentials that proposed its structures take no spin. In rev-vdW-DF2's tests of this slab with Cl, CO and an adatom, a finer k-mesh than the energies' moved an energy of adsorption by up to 0.005 eV (0.2%), and more held layers by 0.08 eV (3.8%), where the percentages are of those energies' mean size. The moments lie in the slab's held underside, and the calculated crystal has none. They vary by a few μB a cell with the method and the k-mesh, at little cost in energy. r²SCAN+rVV10 would make the clean slab a stronger magnet, and 10 meV an atom lower than without spin, but that state isn't used.", "method": "Plane-wave PAW DFT. rev-vdW-DF2 made the structures and vibrations, from starts that learned potentials proposed, and r²SCAN+rVV10, optB88-vdW and RPBE are single points on those structures. optB88-vdW is close kin to rev-vdW-DF2, so their agreement shows little, and RPBE has no dispersion, so it binds large fragments too weakly. A star marks what is adsorbed. Each fragment is alone in its cell on a clean face, where a film that grows is crowded and rough. Energies are electronic, with no zero-point energy unless they say so. The slab is Ti54Si36, with its lowest 48 atoms held, in a cell of 1.44 nm² by 25 Å, with a dipole correction. Its k-mesh is 2×2 shifted for structures and 3×3 shifted for energies, which are extrapolated from a Gaussian smearing of 0.2 eV. Each energy had a search for lower electronic states. rev-vdW-DF2's also tested for a magnet, and the other methods have spin only where it found one. Free molecules and solids were relaxed in rev-vdW-DF2 too, in cells and meshes of their own, and each method has one cutoff for them and the slab. Atoms count as bonded within 1.22 times the sum of their covalent radii plus 0.1 Å, and hollows of different stacking aren't told apart. Wavenumbers are with the slab held still, so by the reduced mass the stretch of a bond to one of its atoms is too low, by up to about half where that atom is much the lighter.", "search": "The learned potential PET-MAD relaxed 112 starts, which were made by docking it at random sites. It then tried 64 changes to the lowest. Another learned potential relaxed 144 more starts. DFT relaxed 2 of the proposed structures.", "known_errors": ["Against 9 binding energies of H, O and small molecules on Ru, Rh and Ir, derived from measurements, the mean absolute error was 0.33 eV (29% of the mean size) in rev-vdW-DF2, 0.49 (43%) in r²SCAN+rVV10, 0.33 (29%) in optB88-vdW and 0.29 (25%) in RPBE. In rev-vdW-DF2, all of them were too strong. RPBE's error is mostly that of NH₃ and two alkanes, which it binds too weakly or not at all. In rev-vdW-DF2, 7 differences between them of over 0.2 eV (0.61 on average) were 25% off, and 100% had the right sign. So rev-vdW-DF2 missed our pass mark (0.2 eV and 25%, with differences under 50% off and 85% right in sign). Trends between faces are barely tested. No measured case had a halogen, a precursor or a large ligand, or was on Mo or a compound.", "In all 26 whole reactions that were checked against tabulated enthalpies (of metal halides, carbonyls and RuO₄), all four methods put the way from the gaseous precursor to the film too far uphill, by a mean 1.6 to 1.9 eV a molecule (47% to 57% of the mean size). Their spread doesn't show this error, and how it's shared among the steps is unknown.", "A random 75 early fragments were searched again, about three times as hard and from another seed. In rev-vdW-DF2 that found a state over 0.1 eV lower (3% of a mean formation energy) in 6 of them, by at most 0.8 eV. The larger ones among them had had about 50 to 65 starts on PET-MAD, where later ones have 112."], "first_starts_that_became_something_else_on_PET-MAD": {"Ti(CH3NCH)* + H*": 2}, "formation_energy_eV": {"reaction": "Ti(solid) + 2 CH4(g) + NH3(g) → Ti(CH3NCH2)* + 3 H2(g)", "rev-vdW-DF2": -0.01, "r²SCAN+rVV10": 0.2, "optB88-vdW": 0.0, "RPBE": 1.26, "range": "1.27 eV, 346% of their mean size (0.21 eV without RPBE)", "signs": "too near zero to tell"}, "in_rev-vdW-DF2": {"bonded": "Ti to 3 Si and 3 Ti; C to 2 Ti; H to 1 Ti; N to 1 Ti", "bonds_to_the_slab_Å": {"Ti1–Si(s)": [2.52, 2.61, 2.84], "Ti1–Ti(s)": [2.58, 2.83, 3.3], "C2–Ti(s)": [2.28, 2.41], "H3–Ti(s)": [2.13], "N5–Ti(s)": [2.12]}, "own_bonds_Å": {"C2–H3": 1.13, "C2–H4": 1.11, "Ti1–N5": 2.12, "C2–N5": 1.45, "N5–C6": 1.47, "C6–H7": 1.1, "C6–H8": 1.1, "C6–H9": 1.11}, "bader_charge_e": 0.03, "bader_charges_e": {"Ti1": 1.09, "C2": -0.14, "H3": -0.06, "H4": -0.01, "N5": -1.17, "C6": 0.3, "H7": 0.02, "H8": 0.01, "H9": -0.02}, "work_function_eV": {"clean": 4.54, "with_it": 3.95}, "d_band_centre_of_the_bonded_atoms_when_clean_eV": 1.02, "moment_of_the_cell_μB": {"clean": 2.07, "with_it": 4.54}, "largest_move_of_a_slab_atom_Å": 0.32, "wavenumbers_cm-1": "94 130 161 174 208 229 241 253 359 418 525 643 846 1021 1073 1076 1146 1193 1354 1394 1405 1444 2598 2874 2892 2928 2958", "poses_and_their_eV_above_it_on_the_structures_mesh": [["Ti to 3 Si and 3 Ti; C to 2 Ti; H to 1 Ti; N to 1 Ti", 0.0], ["Ti to 3 Si and 4 Ti; N to 1 Ti", 0.7]], "structure_Å": "Ti1 0.00 0.00 1.26; C2 1.49 2.94 1.60; H3 0.55 3.53 1.83; H4 2.30 3.38 2.22; N5 1.32 1.53 1.88; C6 2.18 1.00 2.95; H7 3.25 1.18 2.75; H8 1.91 1.44 3.92; H9 2.07 -0.10 3.01; Ti(s) -0.17 -0.42 -1.28; Ti(s) 1.90 1.55 -0.16; Ti(s) -2.91 0.55 -0.18; Si(s) 1.96 -1.21 0.03; Si(s) -1.94 -1.77 0.18; Si(s) -0.68 1.88 -0.28; Ti(s) 0.44 4.18 -0.19"}, "notes_on_the_results": {"doubts": ["It has no spin in r²SCAN+rVV10, which would make the slab a stronger magnet. Its energy includes rev-vdW-DF2's change with spin less the clean slab's, of -0.08 eV."]}, "run_times": ["a search for a fragment's poses with the learned potential PET-MAD (99 atoms): 817 s on 16 vCPUs (AMD EPYC).", "relaxations with a learned potential, and not DFT (99 atoms): 23 s on one shared H100.", "rev-vdW-DF2 relaxation of a slab, 3 runs (90 to 99 atoms): 360 to 683 s each on 16 vCPUs (AMD EPYC).", "rev-vdW-DF2 single point on a slab, with a search for lower electronic states, 5 runs (90 to 99 atoms): 38 to 9,352 s each on 16 vCPUs (AMD EPYC, Intel Xeon).", "r²SCAN+rVV10 single point on a slab, with a search for lower electronic states, 2 runs (90 to 99 atoms): 209 to 334 s each on 16 vCPUs (AMD EPYC, Intel Xeon).", "optB88-vdW single point on a slab, with a search for lower electronic states, 2 runs (90 to 99 atoms): 650 to 889 s each on 16 vCPUs (AMD EPYC).", "RPBE single point on a slab, with a search for lower electronic states, 2 runs (90 to 99 atoms): 1,175 to 1,312 s each on 16 vCPUs (AMD EPYC, Intel Xeon).", "rev-vdW-DF2 force constants of an adsorbate by finite differences in the DFT code, 2 runs (99 atoms): 1,014 to 2,277 s each on 16 vCPUs (AMD EPYC)."]}